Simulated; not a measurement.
{"series": "A molecule breaks one of a surface atom's bonds (the etchant: HF; the proton's relay: none; the surface: Si₀.₅Ge₀.₅(100)-(2×1), with one H on each dimer atom; the site: 2; the atom's end groups: F; the atom's bonds to the solid: 3; the kind of bond: one to the solid)", "what_changes": "the bond", "about": "These values are gathered from the members' own records, and the series may have further members that aren't given here. A pair of members is compared in the methods that have both. The methods disagree on it if two put it in opposite orders, each by more than any stated margin, and it's otherwise too close to tell if one is within that margin. Signs are counted likewise. A percentage is null where the mean size is within the margin. Agreement between methods doesn't show that they're right.", "quantities": [{"quantity": "the barrier from the lowest earlier minimum on the surface to the saddle, in eV", "methods_and_checks": ["Plane-wave PAW DFT on slabs in VASP 6.6.1, with no zero-point terms. A learned potential proposed the structures, r²SCAN+rVV10 converged them, and any other method is a single point on those. Where 17 saddles from the same search were set against experiments, mostly for small molecules on silicon and metals, r²SCAN+rVV10's energy from the gas was off by 0.38 eV on average (70% of their mean size), and too low in 16. Against seven measured activation energies of eliminations from silanes, halodisilanes and germanes in the gas, r²SCAN+rVV10 with zero-point terms was off by 0.18 eV on average (8%), and missed our mark on the changes between like reactions (0.28 eV off, or about 100% of their mean size). On those molecules ωB97M-V (7%) and CCSD(T) (5%) met our marks. The highest step of one atom's removal didn't predict the measured activation energies of eight whole etches of Si and SiO₂, and missed our mark. Three of those, all by halogens or their atoms, had a stage for which no path to a stable product was found, and the other five were off by 0.8 eV on average (about 80%). These checks, and any counts of repeated searches, are from calculations in our DFT code, another code. The quickest 26 of 28 steps that were searched afresh in both codes had the same sort of outcome, though in one a search found only a part of the path. Their r²SCAN+rVV10 barriers and other energies differed by a mean 0.018 eV (under 2%), and by at most 0.05 eV but for two reaction energies (0.13 and 0.28 eV), whose searches probably found different products. The other 2 weren't compared. RPBE has no dispersion term, so can put a state that dispersion binds, as it does a large adsorbed molecule, far too high. The methods' agreement is therefore also counted without it. A value “on a cluster” is a hybrid's on the slab, corrected to the named method on a cluster that is cut from it, and so isn't independent of that hybrid's."], "members": [{"member": "to *Ge (a back bond)", "note": "Its own record lists a doubt.", "r²SCAN+rVV10": 1.46, "HSE06-D3(BJ)": 1.62, "rev-vdW-DF2": 1.39, "RPBE": 1.49, "ωB97M-V on a cluster": 1.65}, {"member": "to *Si (a back bond)", "note": "Its own record lists a doubt.", "r²SCAN+rVV10": 1.55, "HSE06-D3(BJ)": 1.73, "rev-vdW-DF2": 1.49, "RPBE": 1.59, "ωB97M-V on a cluster": 1.8}], "agreement": {"margin": 0.03, "all methods but RPBE and ωB97M-V on a cluster": {"on_each_member's_sign": {"agree": 2, "disagree": 0}, "on_each_pair's_order": {"agree": 1, "disagree": 0}}, "all methods": {"on_each_member's_sign": {"agree": 2, "disagree": 0}, "on_each_pair's_order": {"agree": 1, "disagree": 0}}, "HSE06-D3(BJ) against r²SCAN+rVV10": {"on_each_member's_sign": {"agree": 2, "disagree": 0}, "on_each_pair's_order": {"agree": 1, "disagree": 0}, "mean_difference": 0.17, "mean_absolute_difference_as_percent_of_the_mean_size": 11.3, "mean_absolute_difference_in_changes_between_members_as_percent_of_their_mean_size": 22.2}, "rev-vdW-DF2 against r²SCAN+rVV10": {"on_each_member's_sign": {"agree": 2, "disagree": 0}, "on_each_pair's_order": {"agree": 1, "disagree": 0}, "mean_difference": -0.065, "mean_absolute_difference_as_percent_of_the_mean_size": 4.3, "mean_absolute_difference_in_changes_between_members_as_percent_of_their_mean_size": 11.1}, "RPBE against r²SCAN+rVV10": {"on_each_member's_sign": {"agree": 2, "disagree": 0}, "on_each_pair's_order": {"agree": 1, "disagree": 0}, "mean_difference": 0.035, "mean_absolute_difference_as_percent_of_the_mean_size": 2.3, "mean_absolute_difference_in_changes_between_members_as_percent_of_their_mean_size": 11.1}, "ωB97M-V on a cluster against r²SCAN+rVV10": {"on_each_member's_sign": {"agree": 2, "disagree": 0}, "on_each_pair's_order": {"agree": 1, "disagree": 0}, "mean_difference": 0.22, "mean_absolute_difference_as_percent_of_the_mean_size": 14.6, "mean_absolute_difference_in_changes_between_members_as_percent_of_their_mean_size": 66.7}}}, {"quantity": "the largest rise on the whole way from the reactants to the products, any desorption included, in eV", "methods_and_checks": ["Plane-wave PAW DFT on slabs in VASP 6.6.1, with no zero-point terms. A learned potential proposed the structures, r²SCAN+rVV10 converged them, and any other method is a single point on those. Where 17 saddles from the same search were set against experiments, mostly for small molecules on silicon and metals, r²SCAN+rVV10's energy from the gas was off by 0.38 eV on average (70% of their mean size), and too low in 16. Against seven measured activation energies of eliminations from silanes, halodisilanes and germanes in the gas, r²SCAN+rVV10 with zero-point terms was off by 0.18 eV on average (8%), and missed our mark on the changes between like reactions (0.28 eV off, or about 100% of their mean size). On those molecules ωB97M-V (7%) and CCSD(T) (5%) met our marks. The highest step of one atom's removal didn't predict the measured activation energies of eight whole etches of Si and SiO₂, and missed our mark. Three of those, all by halogens or their atoms, had a stage for which no path to a stable product was found, and the other five were off by 0.8 eV on average (about 80%). These checks, and any counts of repeated searches, are from calculations in our DFT code, another code. The quickest 26 of 28 steps that were searched afresh in both codes had the same sort of outcome, though in one a search found only a part of the path. Their r²SCAN+rVV10 barriers and other energies differed by a mean 0.018 eV (under 2%), and by at most 0.05 eV but for two reaction energies (0.13 and 0.28 eV), whose searches probably found different products. The other 2 weren't compared. RPBE has no dispersion term, so can put a state that dispersion binds, as it does a large adsorbed molecule, far too high. The methods' agreement is therefore also counted without it. A value “on a cluster” is a hybrid's on the slab, corrected to the named method on a cluster that is cut from it, and so isn't independent of that hybrid's."], "members": [{"member": "to *Ge (a back bond)", "note": "Its own record lists a doubt.", "r²SCAN+rVV10": 1.46, "HSE06-D3(BJ)": 1.62, "rev-vdW-DF2": 1.39, "RPBE": 1.49, "ωB97M-V on a cluster": 1.65}, {"member": "to *Si (a back bond)", "note": "Its own record lists a doubt.", "r²SCAN+rVV10": 1.55, "HSE06-D3(BJ)": 1.73, "rev-vdW-DF2": 1.49, "RPBE": 1.59, "ωB97M-V on a cluster": 1.8}], "agreement": {"margin": 0.03, "all methods but RPBE and ωB97M-V on a cluster": {"on_each_member's_sign": {"agree": 2, "disagree": 0}, "on_each_pair's_order": {"agree": 1, "disagree": 0}}, "all methods": {"on_each_member's_sign": {"agree": 2, "disagree": 0}, "on_each_pair's_order": {"agree": 1, "disagree": 0}}, "HSE06-D3(BJ) against r²SCAN+rVV10": {"on_each_member's_sign": {"agree": 2, "disagree": 0}, "on_each_pair's_order": {"agree": 1, "disagree": 0}, "mean_difference": 0.17, "mean_absolute_difference_as_percent_of_the_mean_size": 11.3, "mean_absolute_difference_in_changes_between_members_as_percent_of_their_mean_size": 22.2}, "rev-vdW-DF2 against r²SCAN+rVV10": {"on_each_member's_sign": {"agree": 2, "disagree": 0}, "on_each_pair's_order": {"agree": 1, "disagree": 0}, "mean_difference": -0.065, "mean_absolute_difference_as_percent_of_the_mean_size": 4.3, "mean_absolute_difference_in_changes_between_members_as_percent_of_their_mean_size": 11.1}, "RPBE against r²SCAN+rVV10": {"on_each_member's_sign": {"agree": 2, "disagree": 0}, "on_each_pair's_order": {"agree": 1, "disagree": 0}, "mean_difference": 0.035, "mean_absolute_difference_as_percent_of_the_mean_size": 2.3, "mean_absolute_difference_in_changes_between_members_as_percent_of_their_mean_size": 11.1}, "ωB97M-V on a cluster against r²SCAN+rVV10": {"on_each_member's_sign": {"agree": 2, "disagree": 0}, "on_each_pair's_order": {"agree": 1, "disagree": 0}, "mean_difference": 0.22, "mean_absolute_difference_as_percent_of_the_mean_size": 14.6, "mean_absolute_difference_in_changes_between_members_as_percent_of_their_mean_size": 66.7}}}, {"quantity": "the saddle's energy from the gas, in eV", "methods_and_checks": ["Plane-wave PAW DFT on slabs in VASP 6.6.1, with no zero-point terms. A learned potential proposed the structures, r²SCAN+rVV10 converged them, and any other method is a single point on those. Where 17 saddles from the same search were set against experiments, mostly for small molecules on silicon and metals, r²SCAN+rVV10's energy from the gas was off by 0.38 eV on average (70% of their mean size), and too low in 16. Against seven measured activation energies of eliminations from silanes, halodisilanes and germanes in the gas, r²SCAN+rVV10 with zero-point terms was off by 0.18 eV on average (8%), and missed our mark on the changes between like reactions (0.28 eV off, or about 100% of their mean size). On those molecules ωB97M-V (7%) and CCSD(T) (5%) met our marks. The highest step of one atom's removal didn't predict the measured activation energies of eight whole etches of Si and SiO₂, and missed our mark. Three of those, all by halogens or their atoms, had a stage for which no path to a stable product was found, and the other five were off by 0.8 eV on average (about 80%). These checks, and any counts of repeated searches, are from calculations in our DFT code, another code. The quickest 26 of 28 steps that were searched afresh in both codes had the same sort of outcome, though in one a search found only a part of the path. Their r²SCAN+rVV10 barriers and other energies differed by a mean 0.018 eV (under 2%), and by at most 0.05 eV but for two reaction energies (0.13 and 0.28 eV), whose searches probably found different products. The other 2 weren't compared. RPBE has no dispersion term, so can put a state that dispersion binds, as it does a large adsorbed molecule, far too high. The methods' agreement is therefore also counted without it. A value “on a cluster” is a hybrid's on the slab, corrected to the named method on a cluster that is cut from it, and so isn't independent of that hybrid's."], "members": [{"member": "to *Ge (a back bond)", "note": "Its own record lists a doubt.", "r²SCAN+rVV10": 1.07, "HSE06-D3(BJ)": 1.28, "rev-vdW-DF2": 1.04, "RPBE": 1.42, "ωB97M-V on a cluster": 1.31}, {"member": "to *Si (a back bond)", "note": "Its own record lists a doubt.", "r²SCAN+rVV10": 1.16, "HSE06-D3(BJ)": 1.4, "rev-vdW-DF2": 1.14, "RPBE": 1.53, "ωB97M-V on a cluster": 1.45}], "agreement": {"margin": 0.03, "all methods but RPBE and ωB97M-V on a cluster": {"on_each_member's_sign": {"agree": 2, "disagree": 0}, "on_each_pair's_order": {"agree": 1, "disagree": 0}}, "all methods": {"on_each_member's_sign": {"agree": 2, "disagree": 0}, "on_each_pair's_order": {"agree": 1, "disagree": 0}}, "HSE06-D3(BJ) against r²SCAN+rVV10": {"on_each_member's_sign": {"agree": 2, "disagree": 0}, "on_each_pair's_order": {"agree": 1, "disagree": 0}, "mean_difference": 0.225, "mean_absolute_difference_as_percent_of_the_mean_size": 20.2, "mean_absolute_difference_in_changes_between_members_as_percent_of_their_mean_size": 33.3}, "rev-vdW-DF2 against r²SCAN+rVV10": {"on_each_member's_sign": {"agree": 2, "disagree": 0}, "on_each_pair's_order": {"agree": 1, "disagree": 0}, "mean_difference": -0.025, "mean_absolute_difference_as_percent_of_the_mean_size": 2.2, "mean_absolute_difference_in_changes_between_members_as_percent_of_their_mean_size": 11.1}, "RPBE against r²SCAN+rVV10": {"on_each_member's_sign": {"agree": 2, "disagree": 0}, "on_each_pair's_order": {"agree": 1, "disagree": 0}, "mean_difference": 0.36, "mean_absolute_difference_as_percent_of_the_mean_size": 32.3, "mean_absolute_difference_in_changes_between_members_as_percent_of_their_mean_size": 22.2}, "ωB97M-V on a cluster against r²SCAN+rVV10": {"on_each_member's_sign": {"agree": 2, "disagree": 0}, "on_each_pair's_order": {"agree": 1, "disagree": 0}, "mean_difference": 0.265, "mean_absolute_difference_as_percent_of_the_mean_size": 23.8, "mean_absolute_difference_in_changes_between_members_as_percent_of_their_mean_size": 55.6}}}, {"quantity": "the adsorption energy, in eV", "methods_and_checks": ["Plane-wave PAW DFT on slabs in VASP 6.6.1, with no zero-point terms. A learned potential proposed the structures, r²SCAN+rVV10 converged them, and any other method is a single point on those. Where 17 saddles from the same search were set against experiments, mostly for small molecules on silicon and metals, r²SCAN+rVV10's energy from the gas was off by 0.38 eV on average (70% of their mean size), and too low in 16. Against seven measured activation energies of eliminations from silanes, halodisilanes and germanes in the gas, r²SCAN+rVV10 with zero-point terms was off by 0.18 eV on average (8%), and missed our mark on the changes between like reactions (0.28 eV off, or about 100% of their mean size). On those molecules ωB97M-V (7%) and CCSD(T) (5%) met our marks. The highest step of one atom's removal didn't predict the measured activation energies of eight whole etches of Si and SiO₂, and missed our mark. Three of those, all by halogens or their atoms, had a stage for which no path to a stable product was found, and the other five were off by 0.8 eV on average (about 80%). These checks, and any counts of repeated searches, are from calculations in our DFT code, another code. The quickest 26 of 28 steps that were searched afresh in both codes had the same sort of outcome, though in one a search found only a part of the path. Their r²SCAN+rVV10 barriers and other energies differed by a mean 0.018 eV (under 2%), and by at most 0.05 eV but for two reaction energies (0.13 and 0.28 eV), whose searches probably found different products. The other 2 weren't compared. RPBE has no dispersion term, so can put a state that dispersion binds, as it does a large adsorbed molecule, far too high. The methods' agreement is therefore also counted without it. A value “on a cluster” is a hybrid's on the slab, corrected to the named method on a cluster that is cut from it, and so isn't independent of that hybrid's."], "members": [{"member": "to *Ge (a back bond)", "note": "Its own record lists a doubt.", "r²SCAN+rVV10": -0.39, "HSE06-D3(BJ)": -0.33, "rev-vdW-DF2": -0.35, "RPBE": -0.07, "ωB97M-V on a cluster": -0.34}, {"member": "to *Si (a back bond)", "note": "Its own record lists a doubt.", "r²SCAN+rVV10": -0.39, "HSE06-D3(BJ)": -0.33, "rev-vdW-DF2": -0.35, "RPBE": -0.06, "ωB97M-V on a cluster": -0.35}], "agreement": {"margin": 0.03, "all methods but RPBE and ωB97M-V on a cluster": {"on_each_member's_sign": {"agree": 2, "disagree": 0}, "on_each_pair's_order": {"agree": 0, "disagree": 0, "too_close_to_tell": 1}}, "all methods": {"on_each_member's_sign": {"agree": 2, "disagree": 0}, "on_each_pair's_order": {"agree": 0, "disagree": 0, "too_close_to_tell": 1}}, "HSE06-D3(BJ) against r²SCAN+rVV10": {"on_each_member's_sign": {"agree": 2, "disagree": 0}, "on_each_pair's_order": {"agree": 0, "disagree": 0, "too_close_to_tell": 1}, "mean_difference": 0.06, "mean_absolute_difference_as_percent_of_the_mean_size": 15.4, "mean_absolute_difference_in_changes_between_members_as_percent_of_their_mean_size": null}, "rev-vdW-DF2 against r²SCAN+rVV10": {"on_each_member's_sign": {"agree": 2, "disagree": 0}, "on_each_pair's_order": {"agree": 0, "disagree": 0, "too_close_to_tell": 1}, "mean_difference": 0.04, "mean_absolute_difference_as_percent_of_the_mean_size": 10.3, "mean_absolute_difference_in_changes_between_members_as_percent_of_their_mean_size": null}, "RPBE against r²SCAN+rVV10": {"on_each_member's_sign": {"agree": 2, "disagree": 0}, "on_each_pair's_order": {"agree": 0, "disagree": 0, "too_close_to_tell": 1}, "mean_difference": 0.325, "mean_absolute_difference_as_percent_of_the_mean_size": 83.3, "mean_absolute_difference_in_changes_between_members_as_percent_of_their_mean_size": null}, "ωB97M-V on a cluster against r²SCAN+rVV10": {"on_each_member's_sign": {"agree": 2, "disagree": 0}, "on_each_pair's_order": {"agree": 0, "disagree": 0, "too_close_to_tell": 1}, "mean_difference": 0.045, "mean_absolute_difference_as_percent_of_the_mean_size": 11.5, "mean_absolute_difference_in_changes_between_members_as_percent_of_their_mean_size": null}}}, {"quantity": "the reaction energy, in eV", "methods_and_checks": ["Plane-wave PAW DFT on slabs in VASP 6.6.1, with no zero-point terms. A learned potential proposed the structures, r²SCAN+rVV10 converged them, and any other method is a single point on those. Where 17 saddles from the same search were set against experiments, mostly for small molecules on silicon and metals, r²SCAN+rVV10's energy from the gas was off by 0.38 eV on average (70% of their mean size), and too low in 16. Against seven measured activation energies of eliminations from silanes, halodisilanes and germanes in the gas, r²SCAN+rVV10 with zero-point terms was off by 0.18 eV on average (8%), and missed our mark on the changes between like reactions (0.28 eV off, or about 100% of their mean size). On those molecules ωB97M-V (7%) and CCSD(T) (5%) met our marks. The highest step of one atom's removal didn't predict the measured activation energies of eight whole etches of Si and SiO₂, and missed our mark. Three of those, all by halogens or their atoms, had a stage for which no path to a stable product was found, and the other five were off by 0.8 eV on average (about 80%). These checks, and any counts of repeated searches, are from calculations in our DFT code, another code. The quickest 26 of 28 steps that were searched afresh in both codes had the same sort of outcome, though in one a search found only a part of the path. Their r²SCAN+rVV10 barriers and other energies differed by a mean 0.018 eV (under 2%), and by at most 0.05 eV but for two reaction energies (0.13 and 0.28 eV), whose searches probably found different products. The other 2 weren't compared. RPBE has no dispersion term, so can put a state that dispersion binds, as it does a large adsorbed molecule, far too high. The methods' agreement is therefore also counted without it. A value “on a cluster” is a hybrid's on the slab, corrected to the named method on a cluster that is cut from it, and so isn't independent of that hybrid's."], "members": [{"member": "to *Ge (a back bond)", "note": "Its own record lists a doubt.", "r²SCAN+rVV10": -0.71, "HSE06-D3(BJ)": -0.5, "rev-vdW-DF2": -0.54, "RPBE": -0.17, "ωB97M-V on a cluster": -0.67}, {"member": "to *Si (a back bond)", "note": "Its own record lists a doubt.", "r²SCAN+rVV10": -0.98, "HSE06-D3(BJ)": -0.76, "rev-vdW-DF2": -0.85, "RPBE": -0.49, "ωB97M-V on a cluster": -0.98}], "agreement": {"margin": 0.03, "all methods but RPBE and ωB97M-V on a cluster": {"on_each_member's_sign": {"agree": 2, "disagree": 0}, "on_each_pair's_order": {"agree": 1, "disagree": 0}}, "all methods": {"on_each_member's_sign": {"agree": 2, "disagree": 0}, "on_each_pair's_order": {"agree": 1, "disagree": 0}}, "HSE06-D3(BJ) against r²SCAN+rVV10": {"on_each_member's_sign": {"agree": 2, "disagree": 0}, "on_each_pair's_order": {"agree": 1, "disagree": 0}, "mean_difference": 0.215, "mean_absolute_difference_as_percent_of_the_mean_size": 25.4, "mean_absolute_difference_in_changes_between_members_as_percent_of_their_mean_size": 3.7}, "rev-vdW-DF2 against r²SCAN+rVV10": {"on_each_member's_sign": {"agree": 2, "disagree": 0}, "on_each_pair's_order": {"agree": 1, "disagree": 0}, "mean_difference": 0.15, "mean_absolute_difference_as_percent_of_the_mean_size": 17.8, "mean_absolute_difference_in_changes_between_members_as_percent_of_their_mean_size": 14.8}, "RPBE against r²SCAN+rVV10": {"on_each_member's_sign": {"agree": 2, "disagree": 0}, "on_each_pair's_order": {"agree": 1, "disagree": 0}, "mean_difference": 0.515, "mean_absolute_difference_as_percent_of_the_mean_size": 60.9, "mean_absolute_difference_in_changes_between_members_as_percent_of_their_mean_size": 18.5}, "ωB97M-V on a cluster against r²SCAN+rVV10": {"on_each_member's_sign": {"agree": 2, "disagree": 0}, "on_each_pair's_order": {"agree": 1, "disagree": 0}, "mean_difference": 0.02, "mean_absolute_difference_as_percent_of_the_mean_size": 2.4, "mean_absolute_difference_in_changes_between_members_as_percent_of_their_mean_size": 14.8}}}]}